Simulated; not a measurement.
{"formula": "Ti2Sn3", "space_group": "Cmce", "property": "surface energy and work function", "of": {"face": "(0 1 0)", "termination": "Sn, with Ti at 1.21 Å, Sn at 2.02 Å, Ti at 2.86 Å, Sn at 4.08 Å and Sn at 5.11 Å beneath it as cut"}, "method": {"name": "r²SCAN on a slab", "program": "dft", "known_error": "In our r²SCAN tests, work functions were 0.2 eV too low on average and up to 0.7 (37 faces of 16 crystals), and five elements' mean surface energies within 21% of measurement; compounds' are untested."}, "notes": ["The surface stress is rough: in our test on one face of a metal, it went from 0.8 to 1.9 N/m with the mesh and the thickness.", "The cut breaks 28.6 Sn–Sn (3.43 to 3.60 Å), 19.1 Ti–Sn (2.88 Å) and 4.8 Ti–Ti (3.29 Å) bonds per nm², for the two new faces together.", "The slab is bare and stoichiometric. A learned potential (PET-OMat) chose its cut and starting positions, from which r²SCAN relaxed it. A reconstruction may have been missed, and no other thickness was tried.", "The values leave out spin–orbit coupling."], "structure": {"cell": {"a": 5.966, "b": 19.99, "c": 7.022}, "sites": [["Ti", "8e", 0.25, 0.1631, 0.25], ["Ti", "8f", 0, 0.0807, 0.5472], ["Sn", "8e", 0.25, 0.0202, 0.25], ["Sn", "8f", 0, 0.1213, 0.9263], ["Sn", "8f", 0, 0.2244, 0.5713]], "relaxed_in": "r²SCAN", "starting_structure": "a measured one from the Crystallography Open Database", "slab": {"atoms": 40, "thickness_A": 20.0, "surface_cell": {"a": 5.97, "b": 7.02, "gamma": 90.0}}}, "values": {"surface_energy_J_per_m2": 1.15, "work_function_eV": 4.4, "tensile_surface_stress_averaged_over_directions_N_per_m": 1.8, "outer_atoms_move_out_from_slab_middle_A": {"Sn": 0.0}}, "ground_state": {"method": "r²SCAN", "program": "dft", "energy_above_hull_meV_per_atom": 0, "magnetic_order": "none"}, "run_times": {"this_property": ["The learned potential PET-OMat, first guess at the structure, which DFT may not use (20 atoms): 11 s on 4 vCPUs (AMD EPYC).", "The learned potential PET-OMat, screening and relaxations of candidate slabs, 4 runs (at most 112 atoms): from 42 s (1 face) to 3.3 min (15 faces) on 16 vCPUs (AMD EPYC), summing to 5.7 min.", "r²SCAN relaxation in a fixed cell, 4 runs (cell with vacuum): from 63 s (40 atoms, 42 k-points, 5 steps) to 4.7 min (80 atoms, 12 k-points, 6 steps) on 16 vCPUs (AMD EPYC), summing to 13 min.", "r²SCAN single point, 7 runs: from 51 s (40 atoms, 80 k-points, cell with vacuum) to 7.8 min (80 atoms, 24 k-points, cell with vacuum) on 16 vCPUs, summing to 19 min.", "Together these used 10 vCPU-hours.", "These runs were for 4 cuts of its faces together."]}}